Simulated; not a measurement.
{"formula": "CdO", "space_group": "F-43m", "property": "relaxed structure and formation energy", "method": {"name": "r²SCAN", "program": "dft", "known_error": "On oxides and halides in our tests, it missed measured formation enthalpies by 0.07 eV per atom and volumes by 1% on average. Its competing phases and elements may have used any of our builds. Put on one zero, their energies agreed within 0.13 meV per atom in nine of ten, but about one magnetic run in fifty ended in another state."}, "notes": ["A learned potential took the relaxation's first steps, and DFT finished it. No distortion of lower symmetry was looked for, except any that an order of spins or orbitals brings, so the crystal may be unstable against one.", "The hull is built from a list of measured and predicted phases of these elements, in the same method. Most of those were relaxed by a learned potential and then loosely by DFT, which in a few left the potential's cell as it was.", "The formation energy is relative to hcp Cd and O₂ molecules.", "The gap of an oxide of Zn, Cd, In or tetravalent Sn in r²SCAN is often half the real one."], "caution": "Some of these results are doubtful; see the notes after them.", "structure": {"cell": {"a": 5.072}, "sites": [["Cd", "4a", 0, 0, 0], ["O", "4c", 0.25, 0.25, 0.25]], "relaxed_in": "r²SCAN", "before_relaxation": {"source": "a calculated one from the Open Quantum Materials Database", "space_group": "F-43m", "cell": {"a": 5.101}, "sites": [["Cd", "4a", 0, 0, 0], ["O", "4c", 0.25, 0.25, 0.25]]}}, "values": {"formation_energy_eV_per_atom": -1.164, "energy_above_hull_meV_per_atom": 93, "cohesive_energy_eV_per_atom": 3.12, "band_gap_eV": 0.06, "gap_is_direct": true, "least_direct_gap_eV": 0.06, "density_g_per_cm3": 6.54, "volume_Å3_per_atom": 16.31, "magnetic_order": "none", "dimensions_of_bonding": 3, "is_polar": false, "nearest_neighbours_Å": {"Cd–O": 2.2}, "neighbours": {"Cd": "4 O at 2.20 Å [CdO₄ tetrahedron]", "O": "4 Cd at 2.20 Å"}, "shortest_distances_of_other_pairs_Å": {"Cd–Cd": 3.59}, "lowest_mixture_of_other_formulas": [{"formula": "Cd4O3", "space_group": "R-3m", "share_of_atoms": 0.7, "formation_energy_eV_per_atom": -1.024, "structure_is_from": "Alexandria"}, {"formula": "CdO2", "space_group": "Pa-3", "share_of_atoms": 0.3, "formation_energy_eV_per_atom": -0.67, "structure_is_from": "the Materials Project"}], "energy_above_that_mixture_meV_per_atom": -246}, "measured": ["Measured on CdO (Fm-3m): cohesive energy 148 kcal/mol.", "Measured on CdO (Fm-3m): cohesive energy 147.5 kcal/mol (atomization energy per formula unit).", "Measured on CdO (Fm-3m): cohesive energy 148 kcal/mol, or 3.209 eV per atom.", "Measured on CdO (Fm-3m): density 8.15 g/cm³ (293 K, crystalline).", "Measured on CdO (rock-salt, Fm-3m): density 8.15 g/cm³.", "Measured on CdO (fcc, Fm-3m): formation enthalpy -258.2 kJ/mol (298 K).", "Measured on CdO (monteponite, Fm-3m): formation enthalpy -61.7 kcal/mol (298 K).", "Measured on CdO (Fm-3m): formation enthalpy -258.4 kJ/mol (298 K, Kubaschewski thermochemical tables).", "Measured on CdO (Fm-3m): optical gap 2.5 eV.", "Measured on CdO (phase not stated): optical gap 2.1 eV (table mostly from optical gaps).", "Measured on CdO (Fm-3m): optical gap 2.5 eV (direct).", "Measured on CdO (Fm-3m): smallest direct gap 2.28 eV (100 K, thermoreflectance).", "Measured on CdO (rocksalt, Fm-3m): smallest direct gap 2.35 eV (direct optical gap).", "Measured on CdO (Fm-3m): smallest direct gap 2.22 eV (polycrystal, optical, degenerate n-type, annealed at 800 C, Burstein-shifted, photocurrent spectroscopy).", "Measured on CdO (Fm-3m): volume 12.94 Å³/atom (diffraction)."], "notes_on_the_results": {"notes": ["With a gap as narrow as this crystal's, r²SCAN can put the wrong valley lowest, as it does in Ge.", "Through its 4 O, Cd shares corners with 12 Cd (Cd–O–Cd 109°).", "The crystal lies 93 meV per atom above another structure of this formula, a measured one (COD 9006671) in space group Fm-3m. That structure has a formation energy of −1.257 eV per atom and 13.0 Å³ per atom, and is listed with 2 atoms in its primitive cell. On its own mesh of k-points, that structure's gap is 0.1 eV in r²SCAN (a full calculation, which looks between those k-points, may find it up to 1 eV narrower, or closed).", "No lower state came from starting with parallel spins.", "The band gap is direct, at Γ."]}, "run_times": {"relaxation_and_ground_state": ["The learned potential PET-MAD, first guess at the structure, which DFT may not use (2 atoms): 16 s on 4 vCPUs (AMD EPYC).", "r²SCAN single point, 4 runs (2 atoms): from 3 s (8×8×8 k-mesh, light settings) to 5 s (7×7×7 k-mesh, spin-polarised) on 4 vCPUs (AMD EPYC), summing to 16 s.", "r²SCAN relaxation, 2 runs (2 atoms, 4 steps): 6 s (14×14×14 k-mesh) and 9 s (19×19×19 k-mesh) on 4 vCPUs (AMD EPYC).", "r²SCAN single point with band energies, 2 runs (2 atoms, 11×11×11 k-mesh): 5 s (bands at 2 k-points) and 6 s (bands at 199 k-points) on 4 vCPUs (AMD EPYC).", "Together these used 3.9 vCPU-minutes."]}}